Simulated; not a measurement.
{"formula": "Nb2Co2AlSb", "space_group": "I-42d", "property": "Mössbauer parameters", "of": {"nucleus": "121Sb"}, "method": {"name": "r²SCAN", "program": "dft", "known_error": "In our tests its isomer shifts missed 16 measured ones by 0.5 mm/s on average, and its quadrupole couplings missed 83 measured ones of various elements, three of them Sb's, by 10% in the median."}, "notes": ["The parameters are for atoms at rest. Velocities are for the γ ray of 37.13 keV. The coupling is eQVzz, for the ground level's tabulated quadrupole moment Q of −543 mb (Stone, IAEA, INDC(NDS)-0833, 2021).", "The isomer shift is against InSb, from the density at the nucleus by a straight line that is fitted to the measured shifts of 16 sites. In our tests that line put InSb itself at +0.47 mm/s, and not at zero. How well it ranks similar crystals hasn't been tested.", "Spin–orbit coupling is left out, which can move the gradients at and beside Sb. In our tests it moved some heavy elements' by next to nothing, and Bi's in Bi₂Se₃ by over half.", "The remaining notes are on the crystal's structure and ground state.", "r²SCAN puts the magnetic metals Cr, Fe and Co too low in energy beside many of their compounds, so one that has been made can seem unstable, most of all where that element is among its competing phases.", "In an intermetallic compound, boride, carbide or silicide of a transition metal, the gap in r²SCAN can be too wide as well as too narrow."], "structure": {"cell": {"a": 5.827, "c": 11.654}, "sites": [["Nb", "8c", 0, 0, 0.2434], ["Co", "8d", 0.2448, 0.25, 0.125], ["Al", "4a", 0, 0, 0], ["Sb", "4b", 0, 0, 0.5]], "relaxed_in": "r²SCAN", "starting_structure": "a calculated one from the Open Quantum Materials Database"}, "values": {"sites": {"Sb": {"isomer_shift_mm_per_s": 3.04, "quadrupole_coupling_mm_per_s": -1.27, "Vzz_1e21_V_per_m2": 2.9, "asymmetry": 0, "Vzz_axis": "along c"}}}, "ground_state": {"method": "r²SCAN", "program": "dft", "energy_above_hull_meV_per_atom": 40, "magnetic_order": "none"}, "notes_on_the_results": {"notes": ["By Löwdin's projections, Sb's valence shell holds 1.44 s and 3.62 p electrons, of which the p orbital along the axis of Vzz holds 1.21 electrons, and the two across it 1.21 each on average. These counts move charge from anions to cations, so they compare only between sites with like neighbours, and to about 0.03 electron. In our tests an imbalance of under 0.2 electron followed the gradient poorly. In a few test crystals an s electron was worth about −19 mm/s of shift, and a p electron +1."]}, "run_times": {"this_property": ["r²SCAN single point with electric field gradients (12 atoms, 200 k-points): 18 s on 4 vCPUs (AMD EPYC).", "r²SCAN single point (12 atoms, 200 k-points): 26 s on 4 vCPUs (AMD EPYC).", "Together these used 2.9 vCPU-minutes."]}}